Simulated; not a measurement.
{"formula": "C4H16N10O6Se", "space_group": "P-1", "property": "relaxed structure and formation energy", "method": {"name": "r²SCAN+rVV10", "program": "dft", "known_error": "On molecular and organic crystals with hydrogen in our tests, none with a Hubbard U, it put 14 formation energies 0.1 eV per atom below their measured enthalpies, and made volumes 5% too small, on average. Its competing phases and elements may have used any of our builds. Put on one zero, their energies agreed within 0.13 meV per atom in nine of ten, but about one magnetic run in fifty ended in another state."}, "notes": ["The hull is built from a list of measured and predicted phases of these elements, in the same method. Most of those were relaxed by a learned potential and then loosely by DFT, which in a few left the potential's cell as it was.", "The formation energy leaves out zero-point energy, which matters with so much hydrogen, and in our tests those of compounds rich in N–H bonds lay 0.06 to 0.19 eV per atom below their measured enthalpies.", "The cohesive energy is relative to free atoms, and not to free molecules.", "An organic compound can lie far above the hull and still keep, since its bonds change only over high barriers.", "The groups are judged by their atoms' distances, and leave out bonds to metals.", "A label such as C1 counts that element's sites, in the structure's order.", "The formation energy is relative to graphite, H₂ molecules, O₂ molecules, N₂ molecules and trigonal Se.", "Our list of phases has no other structure of this formula, so none was compared.", "In a crystal of molecules, the gap in r²SCAN+rVV10 was typically 35 to 45% narrower than by G₀W₀ in our tests."], "structure": {"cell": {"a": 6.076, "b": 6.201, "c": 17.89, "alpha": 95.85, "beta": 99.81, "gamma": 96.73}, "sites": [["C", "2i", 0.0746, 0.2757, 0.0652], ["C", "2i", 0.2248, 0.7766, 0.026], ["C", "2i", 0.2759, 0.226, 0.4832], ["C", "2i", 0.4302, 0.7136, 0.4229], ["H", "2i", 0.0231, 0.7718, 0.1122], ["H", "2i", 0.0637, 0.7799, 0.5293], ["H", "2i", 0.0484, 0.1896, 0.3854], ["H", "2i", 0.0641, 0.0253, 0.2575], ["H", "2i", 0.1158, 0.2905, 0.1816], ["H", "2i", 0.1447, 0.6379, 0.3424], ["H", "2i", 0.2497, 0.7073, 0.9079], ["H", "2i", 0.2745, 0.1923, 0.2919], ["H", "2i", 0.2398, 0.2941, 0.6006], ["H", "2i", 0.315, 0.7039, 0.6908], ["H", "2i", 0.3644, 0.337, 0.1457], ["H", "2i", 0.4037, 0.9558, 0.7191], ["H", "2i", 0.3901, 0.7007, 0.3066], ["H", "2i", 0.465, 0.8102, 0.1213], ["H", "2i", 0.4351, 0.2163, 0.9651], ["H", "2i", 0.491, 0.1971, 0.4007], ["O", "2i", 0.0182, 0.2335, 0.7957], ["O", "2i", 0.1099, 0.1742, 0.2842], ["O", "2i", 0.1694, 0.4251, 0.6827], ["O", "2i", 0.3295, 0.597, 0.8276], ["O", "2i", 0.4202, 0.829, 0.6839], ["O", "2i", 0.4447, 0.2131, 0.7739], ["N", "2i", 0.0387, 0.7709, 0.0556], ["N", "2i", 0.0671, 0.1924, 0.4435], ["N", "2i", 0.1548, 0.262, 0.0012], ["N", "2i", 0.1574, 0.7498, 0.9492], ["N", "2i", 0.1928, 0.3102, 0.1362], ["N", "2i", 0.3162, 0.6627, 0.3512], ["N", "2i", 0.3446, 0.735, 0.4855], ["N", "2i", 0.3373, 0.2588, 0.5604], ["N", "2i", 0.4363, 0.8117, 0.0634], ["N", "2i", 0.4664, 0.2303, 0.4561], ["Se", "2i", 0.2396, 0.3668, 0.7711]], "relaxed_in": "r²SCAN+rVV10", "before_relaxation": {"source": "a measured one from the Crystallography Open Database", "space_group": "P-1", "cell": {"a": 6.16, "b": 6.373, "c": 17.976, "alpha": 97.74, "beta": 99.27, "gamma": 96.97}, "sites": [["C", "2i", 0.0742, 0.2749, 0.064], ["C", "2i", 0.2207, 0.7714, 0.0259], ["C", "2i", 0.2829, 0.2313, 0.4852], ["C", "2i", 0.4262, 0.7182, 0.4226], ["H", "2i", 0.027, 0.779, 0.1034], ["H", "2i", 0.037, 0.786, 0.531], ["H", "2i", 0.057, 0.204, 0.3973], ["H", "2i", 0.079, 0.051, 0.2632], ["H", "2i", 0.116, 0.298, 0.1722], ["H", "2i", 0.1693, 0.645, 0.3429], ["H", "2i", 0.237, 0.71, 0.9156], ["H", "2i", 0.2471, 0.186, 0.2846], ["H", "2i", 0.26, 0.289, 0.5954], ["H", "2i", 0.321, 0.727, 0.6911], ["H", "2i", 0.3325, 0.342, 0.1443], ["H", "2i", 0.374, 0.928, 0.7065], ["H", "2i", 0.38, 0.707, 0.3138], ["H", "2i", 0.461, 0.804, 0.1125], ["H", "2i", 0.463, 0.227, 0.9602], ["H", "2i", 0.491, 0.209, 0.4102], ["O", "2i", 0.0256, 0.2338, 0.7971], ["O", "2i", 0.1141, 0.1733, 0.2861], ["O", "2i", 0.1713, 0.4123, 0.6851], ["O", "2i", 0.3323, 0.5896, 0.829], ["O", "2i", 0.4118, 0.8225, 0.6837], ["O", "2i", 0.4432, 0.2132, 0.7736], ["N", "2i", 0.039, 0.7719, 0.0561], ["N", "2i", 0.0761, 0.2019, 0.4463], ["N", "2i", 0.1532, 0.2579, 0.0008], ["N", "2i", 0.1552, 0.7432, 0.9494], ["N", "2i", 0.1907, 0.3057, 0.1351], ["N", "2i", 0.3126, 0.6762, 0.3508], ["N", "2i", 0.3425, 0.739, 0.4852], ["N", "2i", 0.3442, 0.2615, 0.5618], ["N", "2i", 0.429, 0.8011, 0.0634], ["N", "2i", 0.4679, 0.2321, 0.4568], ["Se", "2i", 0.2425, 0.3616, 0.7721]]}}, "values": {"formation_energy_eV_per_atom": -0.45, "energy_above_hull_meV_per_atom": 175, "cohesive_energy_eV_per_atom": 4.12, "band_gap_eV": 3.29, "gap_is_direct": false, "least_direct_gap_eV": 3.42, "density_g_per_cm3": 1.92, "volume_Å3_per_atom": 8.84, "magnetic_order": "none", "covalent_groups_of_non_metals_per_formula_unit": {"C2H6N5": 2, "H2O": 2, "SeO4": 1}, "dimensions_of_bonding": 0, "is_polar": false, "nearest_neighbours_Å": {"H–O": 0.98, "H–N": 1.01, "C–N": 1.31, "O–Se": 1.64}, "neighbours": {"C1, C2, C3 and C4": "3 N at 1.31 to 1.38 Å", "H1, H7, H9 and H16": "1 N at 1.03 Å, facing 1 O at 1.69 to 1.75 Å (N–H···O 158 to 177°)", "H2": "1 N at 1.02 Å, facing 1 N at 2.03 Å (N–H···N 174°)", "H3, H6, H11, H13 and H14": "1 N at 1.02 Å, facing 1 O at 1.83 to 1.97 Å (N–H···O 162 to 175°)", "H4, H8, H10 and H12": "1 O at 0.98 Å, facing 1 O at 1.75 to 1.86 Å (O–H···O 161 to 176°)", "H5": "1 N at 1.01 Å, facing 1 O at 2.04 Å (N–H···O 150°)", "H15": "1 N at 1.03 Å, facing 1 N at 1.96 Å (N–H···N 170°)", "O1, O3, O4 and O6": "1 Se at 1.64 to 1.65 Å", "O2 and O5": "2 H at 0.98 Å (104 to 109° apart)", "N1 and N10": "1 H at 1.03 Å, 1 C at 1.33 Å and 1 N at 1.40 Å (C–N–N 112°)", "N2, N5, N6 and N9": "2 H at 1.01 to 1.03 Å (118 to 120° apart) and 1 C at 1.33 to 1.34 Å", "N3 and N7": "1 C at 1.31 to 1.32 Å and 1 N at 1.40 Å (C–N–N 104°)", "N4 and N8": "1 H at 1.03 Å and 2 C at 1.35 to 1.38 Å (C–N–C 107°)", "Se": "4 O (2 at 1.64 and 2 at 1.65 Å) [SeO₄ tetrahedron]"}, "lowest_mixture_of_other_formulas": [{"formula": "NH4CH2O2N", "space_group": "Ibam", "share_of_atoms": 0.669, "formation_energy_eV_per_atom": -0.731, "structure_is_from": "the Materials Project"}, {"formula": "N2", "space_group": "P4_2/mnm", "share_of_atoms": 0.135, "formation_energy_eV_per_atom": -0.047, "structure_is_from": "the Materials Project"}, {"formula": "NH4HCO3", "space_group": "Pccn", "share_of_atoms": 0.135, "formation_energy_eV_per_atom": -0.965, "structure_is_from": "the Materials Project"}, {"formula": "C", "share_of_atoms": 0.034}, {"formula": "Se", "share_of_atoms": 0.027}], "energy_above_that_mixture_meV_per_atom": 175}, "measured": ["Measured at 120 K: a = 6.160 Å, b = 6.373 Å, c = 17.976 Å, α = 97.74°, β = 99.27° and γ = 96.97° (Matulková et al., CrystEngComm, 2012; COD 7214996). The relaxed volume is 4.1% smaller. In the measured cell, the relaxed fractional coordinates put every atom but H within 0.10 Å of its measured place, and every H within 0.29 Å. A measured place of H is often rough, above all where it was found with X-rays, which hardly see H and put it too near the atom that it is bonded to.", "Measured: volume 9.23 Å³/atom (120 K, diffraction)."], "notes_on_the_results": {"notes": ["DFT reaches this structure both by itself and after a learned potential has taken the relaxation's first steps. No distortion of lower symmetry was looked for, except any that an order of spins or orbitals brings, so the crystal may be unstable against one.", "Through its 3 N, each C shares a corner with 1 C (C–N–C 107°). Through its 4 O, Se shares no corner.", "The strongest bonds, judged by their lengths, form separate C₂H₆N₅, SeO₄ and H₂O groups, and the shortest contact between those is H–O at 1.69 Å. Between atoms other than H it is O–N at 2.70 Å.", "The relaxed crystal is itself among the listed phases, and the Materials Project or the COD lists a sample in its space group.", "No moments survive from a start with parallel spins.", "The band gap is indirect, from the zone-boundary point k = (0.5, 0, −0.5) to Γ. The least direct gap lies at Γ. Here k is in the reciprocal axes of the conventional cell."]}, "run_times": {"relaxation_and_ground_state": ["The learned potential PET-MAD, first guess at the structure, which DFT may not use (74 atoms): 46 s on 4 vCPUs (AMD EPYC).", "r²SCAN+rVV10 single point, 2 runs (74 atoms, 16 k-points, spin-polarised): 26 to 37 s each on 16 vCPUs (Intel Xeon).", "r²SCAN+rVV10 relaxation, 4 runs (74 atoms): from 13 s (12 k-points, 5 steps) to 59 s (16 k-points, 12 steps) on 16 vCPUs, summing to 2.4 min.", "r²SCAN+rVV10 single point with band energies, 3 runs (74 atoms, 16 k-points): from 17 s (bands at 29 k-points) to 54 s (bands at 81 k-points) on 16 vCPUs (Intel Xeon), summing to 96 s.", "Together these used 84 vCPU-minutes."]}}